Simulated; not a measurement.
{"formula": "Nb3CuN", "space_group": "Cmcm", "property": "electric field gradients and quadrupole couplings", "method": {"name": "r²SCAN", "program": "dft", "known_error": "In our tests on 74 crystals, 83 quadrupole couplings of various elements lay typically 10% from the measured ones, and within 25% four times in five, though small ones can be far off."}, "notes": ["The gradients are for atoms at rest. Vzz is the tensor's principal value of largest size. A coupling is the size of eQVzz/h, for the isotope's tabulated quadrupole moment Q (Stone, IAEA, INDC(NDS)-0833, 2021). A site's number counts its element's sites in the structure's order."], "caution": "Some of these results are doubtful; see the notes after them.", "values": {"sites": {"Nb1": {"Vzz_1e21_V_per_m2": 7.71, "asymmetry": 0.52, "isotope": "93Nb", "quadrupole_coupling_size_MHz": 59.6, "highest_NQR_line_MHz": 9.72}, "Nb2": {"Vzz_1e21_V_per_m2": 3.51, "asymmetry": 0.47, "isotope": "93Nb", "quadrupole_coupling_size_MHz": 27.1, "highest_NQR_line_MHz": 4.44}, "Cu": {"Vzz_1e21_V_per_m2": 4.12, "asymmetry": 0.99, "isotope": "63Cu", "quadrupole_coupling_size_MHz": 21.9, "highest_NQR_line_MHz": 12.6}, "N": {"Vzz_1e21_V_per_m2": -1.08, "asymmetry": 0.38, "isotope": "14N", "quadrupole_coupling_size_MHz": 0.536, "highest_NQR_line_MHz": 0.453}}}, "structure": {"cell": {"a": 3.192, "b": 10.593, "c": 8.351}, "sites": [["Nb", "4c", 0, 0.0497, 0.25], ["Nb", "8f", 0, 0.3663, 0.0479], ["Cu", "4c", 0, 0.7467, 0.25], ["N", "4a", 0, 0, 0]], "relaxed_in": "r²SCAN", "starting_structure": "a calculated one from the Alexandria database"}, "ground_state": {"method": "r²SCAN", "program": "dft", "energy_above_hull_meV_per_atom": 69, "magnetic_order": "none"}, "notes_on_the_results": {"notes": ["By Löwdin's projections, Cu's d orbitals hold 9.58 electrons, and dxy + dx²−y² − (dxz + dyz)/2 − dz² is −0.01, with z along the axis of Vzz. These counts move charge from anions to cations, so they compare only between sites with like neighbours, and to about 0.03 electron. A positive imbalance makes Vzz more positive, but uneven p orbitals, which aren't counted, often outweigh it.", "At Nb1, Nb2 and N, a coarser mesh of k-points may change the gradient by up to a quarter, or by 0.04 × 10²¹ V/m² where it is small.", "Where the asymmetry is near 1, Vzz's sign and axis say little."]}, "run_times": {"this_property": ["r²SCAN single point with electric field gradients, 2 runs (10 atoms): 16 s (1,280 k-points) and 23 s (3,024 k-points) on 16 vCPUs.", "r²SCAN single point (10 atoms, 600 k-points): 35 s on 4 vCPUs (Intel Xeon).", "Together these used 13 vCPU-minutes."]}}